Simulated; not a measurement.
{"subject": "diamond with Ga on 1.56% of the C sites (2.8×10²¹ cm⁻³)", "series": ["Dopants on 1.56% of the C sites of diamond (2.8×10²¹ cm⁻³)", "Ga in diamond"], "host": {"name": "diamond", "space_group": "Fd-3m", "conventional_vectors_ang": {"a": [3.56, 0.0, 0.0], "b": [0.0, 3.56, 0.0], "c": [0.0, 0.0, 3.56]}, "about": "Its lattice was relaxed beforehand in our DFT code, with r²SCAN.", "conduction_edge_at": "0.73 of the way from Γ to X", "valence_edge_at": "Γ"}, "cell": {"about": "One neutral dopant in a periodic cell with the undoped lattice, so the dopants form an ordered array, all of them substitutional, with no pairs, clusters or compensating defects. It doesn't show whether so much can be dissolved, or how much of it would be active in a real sample. In particular, one neutral dopant can't form a negative DX centre by taking another's electron.", "formula": "C63Ga", "nearest_dopants_apart_ang": 7.1, "vectors_ang": [[7.119, 0.0, 0.0], [0.0, 7.119, 0.0], [0.0, 0.0, 7.119]]}, "structure": {"method": "r²SCAN in VASP 6.6.1 (our patched build), on a k-mesh of 4×4×4, shifted off Γ, with our own optimiser. PBEsol first relaxed 6 starts with no symmetry in a cell of 64 atoms: the dopant on its site, with its neighbours moved out or in, with a bond broken in either of two ways, and shaken. r²SCAN then relaxed the lowest few there, each with the symmetry that it nearly had, and the best once more with no symmetry and a bond stretched. A form with less symmetry is taken only if it's lower by about 0.03 eV. In r²SCAN, a dopant whose valence differs from the replaced atom's began with a moment, and unless one is given lost it, or was lower without it. A hybrid's own relaxation, which wasn't run, might trap a carrier that this leaves free.", "site": "C site, beside 4 C", "point_group": "-43m", "keeps_the_site's_symmetry": true, "dopant's_move_ang": 0.0, "bonds_ang": ["C 1.782", "C 1.782", "C 1.782", "C 1.782"], "the_replaced_atom's_bonds_ang": ["C 1.541", "C 1.541", "C 1.541", "C 1.541"], "atoms_near_the_dopant_ang": ["Ga 0.000 0.000 0.000", "C -1.029 -1.029 -1.029", "C -1.029 1.029 1.029", "C 1.029 -1.029 1.029", "C 1.029 1.029 -1.029", "C -0.019 -1.809 -1.809", "C 1.809 -0.019 1.809", "C 1.809 0.019 -1.809", "C 1.809 1.809 -0.019", "C 1.809 -1.809 0.019", "C -1.809 -0.019 -1.809", "C -1.809 -1.809 -0.019", "C -0.019 1.809 1.809", "C 0.019 1.809 -1.809", "C 0.019 -1.809 1.809", "C -1.809 0.019 1.809", "C -1.809 1.809 0.019", "C 2.673 -0.888 -0.888", "C 2.673 0.888 0.888", "C -2.673 -0.888 0.888", "C -2.673 0.888 -0.888", "C -0.888 2.673 -0.888", "C -0.888 -2.673 0.888", "C -0.888 -0.888 2.673", "C -0.888 0.888 -2.673", "C 0.888 2.673 0.888", "C 0.888 -2.673 -0.888", "C 0.888 -0.888 -2.673", "C 0.888 0.888 2.673"]}, "lattice_strain": {"method": "r²SCAN in VASP 6.6.1 (our patched build): the doped cell's stress, less the undoped cell's and corrected for the plane waves' cutoff and the forces left on its atoms, over the host's stiffness. This is the strain that would free the cell, to first order, averaged over the dopant's orientations. It includes the free carriers' own effect. The bands below are at the undoped lattice, and the gap's further change is the undoped host's under this strain, in r²SCAN.", "known_error": "Against measured lattices, for 17 dopants in Si, Ge, diamond, GaAs, GaSb and two oxides, the median error in the strain over the dopants' density was 0.25 Å³, or 9%, with every sign right, which passed our check. In those oxides, Nb's in SrTiO₃ was 1% too large, and Sn's in In₂O₃ 37% too small. It has no layered host.", "mean_linear_strain_percent": 1.007, "linear_strain_over_the_dopants'_density_ang3": 3.63, "gap's_further_change_eV": -0.07}, "bands": {"method": "Each method is a self-consistent run in VASP 6.6.1 (our patched build) on the structure above, with a Gaussian smearing of 0.08 eV and no spin–orbit coupling. Our own script unfolds its orbitals by projecting them on the host's Bloch states. A doped cell's band edge is where most of the weight of the host's edge state has gone, so the dopant's own states may lie in the gap beyond it. Where the dopant splits degenerate states, an edge or valley is the mean of those that fold onto one k-point of the cell. Changes are from the same cell with no dopant, and an edge's own shift is against the mean potential at the cores of the host's atoms beyond the dopant's neighbours. A share on an atom is that of the weight within all the atoms' spheres. Carriers count as free where over half of their orbital (or 35%, if that gives a whole number of them) lies on the host's few states nearest the edge, or nearly all on its nearest dozen, and the edge itself holds some. Two filled orbitals that share one such state evenly count as one. The plane waves reach 430 eV, with the PAW files C_GW and Ga_d_GW. Levels are from the doped cell's valence edge, and their ranges are over the k-points that were run. The dopant's own are the states with over a quarter of their weight on it, within the energies that were looked at. For these levels, an edge that isn't well defined is taken as the undoped cell's, aligned by the potential at the cores, or, in a cell with no free carriers or partly filled band, as its lowest empty level, if that is higher.", "known_error": "Which of a dopant's carriers are bound, and its own levels, weren't checked against measurements, and one dopant in a cell can't be a mixture of charge states. Mo on 6.25% of In₂O₃'s In sites has no free electrons here in HSE06, though measured Mo-doped films have 2 to 5×10²⁰ cm⁻³. In our tests on F in ZnO and Al in Si, a cutoff of 620 eV with finer grids moved the meta-GGAs' change of gap, Fermi level and mass by at most 1%. For Al in 54 atoms of Si, a finer k-mesh moved HSE06's by 3%, 1% and under 1%. The array's shape matters. For 147 dopants in two shapes of cell, scaled to one concentration, r²SCAN's change of gap differed by a median of 0.012 eV (28% of it), and for one in ten by over 0.04 eV, or more than its own size.", "HSE06, a screened hybrid": {"k_mesh": "3×3×3, through Γ", "spin": "It was started with a moment, and the array's moments are all parallel. An edge's level is the two spins' mean.", "outcome": "The dopant mixes so strongly with the host's valence band that its holes are neither clearly free nor clearly bound, so they are given no number, Fermi level or mass.", "moment_bohr_magnetons": {"in_the_dopant's_sphere": 0.12, "in_its_neighbours'": 0.24}, "undoped_gap_eV": 5.295, "conduction_edge": {"shift_eV": 0.079, "weight_kept_percent": 93, "on_the_dopant_percent": 2.9, "split_in_the_minority_spin_between": [{"shift_eV": 0.055, "weight_percent": 46}, {"shift_eV": 0.116, "weight_percent": 47}], "minority_spin_over_majority_eV": 0.014}, "valence_edge": {"note": "It isn't well defined, since the dopant spreads its weight over levels that lie well apart.", "split_in_the_minority_spin_between": [{"shift_eV": -0.958, "weight_percent": 39}, {"shift_eV": 0.91, "weight_percent": 58}]}, "impurity_bands_in_the_gap": [{"spin": "majority", "mean_eV": 0.2, "range_eV": [-0.18, 0.6], "filled_percent": 96, "on_the_dopant_percent": 18, "on_its_neighbours_percent": 27, "can_hold_electrons": 1}, {"spin": "minority", "mean_eV": 0.48, "range_eV": [0.23, 0.91], "filled_percent": 57, "on_the_dopant_percent": 22, "on_its_neighbours_percent": 31, "can_hold_electrons": 2}], "energies_looked_at_eV": [-1.8, 8.9]}, "r²SCAN, a meta-GGA": {"k_mesh": "6×6×6, shifted off Γ", "spin": "It was started with a moment, and lost it.", "outcome": "The dopant mixes so strongly with the host's valence band that its holes are neither clearly free nor clearly bound, so they are given no number, Fermi level or mass.", "undoped_gap_eV": 4.331, "conduction_edge": {"shift_eV": 0.083, "weight_kept_percent": 93, "on_the_dopant_percent": 2.7, "split_between": [{"shift_eV": 0.06, "weight_percent": 52}, {"shift_eV": 0.112, "weight_percent": 41}]}, "valence_edge": {"note": "It isn't well defined, since the dopant spreads its weight over levels that lie well apart.", "split_between": [{"shift_eV": -1.016, "weight_percent": 33}, {"shift_eV": 0.669, "weight_percent": 63}]}, "impurity_bands_in_the_gap": [{"mean_eV": 0.23, "range_eV": [-0.05, 0.67], "filled_percent": 77, "on_the_dopant_percent": 21, "on_its_neighbours_percent": 29, "can_hold_electrons": 4}], "energies_looked_at_eV": [-1.9, 7.9], "notes": ["It may also have a state with a moment, as another method does. Their energies weren't compared."]}, "TASK, a meta-GGA made for band gaps": {"k_mesh": "6×6×6, shifted off Γ", "spin": "It was started with a moment, and lost it.", "outcome": "The dopant mixes so strongly with the host's valence band that its holes are neither clearly free nor clearly bound, so they are given no number, Fermi level or mass.", "undoped_gap_eV": 4.302, "conduction_edge": {"shift_eV": 0.093, "weight_kept_percent": 92, "on_the_dopant_percent": 2.5, "split_between": [{"shift_eV": 0.07, "weight_percent": 55}, {"shift_eV": 0.127, "weight_percent": 37}]}, "valence_edge": {"note": "It isn't well defined, since the dopant spreads its weight over levels that lie well apart.", "split_between": [{"shift_eV": -1.171, "weight_percent": 29}, {"shift_eV": 0.657, "weight_percent": 67}]}, "impurity_bands_in_the_gap": [{"mean_eV": 0.23, "range_eV": [-0.2, 0.65], "filled_percent": 62, "on_the_dopant_percent": 18, "on_its_neighbours_percent": 27, "can_hold_electrons": 2}], "energies_looked_at_eV": [-1.9, 7.9], "notes": ["It may also have a state with a moment, as another method does. Their energies weren't compared."]}, "LAK, a meta-GGA made for gaps and bonding": {"k_mesh": "6×6×6, shifted off Γ", "spin": "It was started with a moment, and the array's moments are all parallel. An edge's level is the two spins' mean.", "outcome": "The dopant mixes so strongly with the host's valence band that its holes are neither clearly free nor clearly bound, so they are given no number, Fermi level or mass.", "undoped_gap_eV": 4.748, "conduction_edge": {"shift_eV": 0.08, "weight_kept_percent": 92, "on_the_dopant_percent": 2.5, "split_in_the_minority_spin_between": [{"shift_eV": 0.059, "weight_percent": 56}, {"shift_eV": 0.119, "weight_percent": 36}], "minority_spin_over_majority_eV": 0.004}, "valence_edge": {"note": "It isn't well defined, since the dopant spreads its weight over levels that lie well apart.", "split_in_the_minority_spin_between": [{"shift_eV": -0.992, "weight_percent": 35}, {"shift_eV": 0.74, "weight_percent": 61}]}, "impurity_bands_in_the_gap": [{"spin": "majority", "mean_eV": 0.27, "range_eV": [0.0, 0.7], "filled_percent": 81, "on_the_dopant_percent": 21, "on_its_neighbours_percent": 30, "can_hold_electrons": 2}, {"spin": "minority", "mean_eV": 0.32, "range_eV": [0.05, 0.74], "filled_percent": 72, "on_the_dopant_percent": 21, "on_its_neighbours_percent": 30, "can_hold_electrons": 2}], "energies_looked_at_eV": [-1.9, 8.3]}}, "run_times": ["PBEsol relaxation of a doped cell in VASP, 6 runs (64 atoms): 125 to 336 s each on 8 vCPUs (AMD EPYC).", "r²SCAN relaxation of a doped cell in VASP, 2 runs (64 atoms): 274 to 592 s each on 8 vCPUs (AMD EPYC, Intel Xeon).", "r²SCAN relaxation of a doped cell in VASP (64 atoms): 1,365 s on 32 vCPUs (AMD EPYC).", "r²SCAN bands of the doped cell in VASP, 2 runs (64 atoms): 193 to 413 s each on 16 vCPUs (AMD EPYC).", "r²SCAN stress of the doped cell in VASP (64 atoms): 453 s on 16 vCPUs (AMD EPYC).", "r²SCAN stress of the undoped cell in VASP (64 atoms): 388 s on 8 vCPUs (AMD EPYC).", "r²SCAN bands of the undoped cell in VASP (64 atoms): 237 s on 16 vCPUs (AMD EPYC).", "r²SCAN bands of the undoped cell with carriers in a uniform background in VASP (64 atoms): 231 s on 16 vCPUs (AMD EPYC).", "TASK bands of the doped cell in VASP (64 atoms): 668 s on 16 vCPUs (AMD EPYC).", "TASK bands of the undoped cell in VASP (64 atoms): 213 s on 16 vCPUs (AMD EPYC).", "TASK bands of the undoped cell with carriers in a uniform background in VASP (64 atoms): 199 s on 16 vCPUs (AMD EPYC).", "LAK bands of the doped cell in VASP (64 atoms): 329 s on 16 vCPUs (AMD EPYC).", "LAK bands of the undoped cell in VASP (64 atoms): 275 s on 16 vCPUs (AMD EPYC).", "LAK bands of the undoped cell with carriers in a uniform background in VASP (64 atoms): 172 s on 16 vCPUs (AMD EPYC).", "HSE06 bands of the doped cell in VASP (64 atoms): 5,216 s on 32 vCPUs (AMD EPYC).", "HSE06 bands of the undoped cell in VASP (64 atoms): 2,014 s on 32 vCPUs (AMD EPYC)."]}